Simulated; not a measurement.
{"formula": "Zr2N2Se", "space_group": "P-3m1", "property": "orbital make-up of the electronic states", "method": {"name": "r²SCAN, with Löwdin's projections of the states", "program": "our DFT code", "known_error": "In our tests on 61 crystals, our DFT code and VASP agreed within 0.05 eV on a centre and 1 point on a share nine times in ten, but another choice of orbitals often changes a share by 10 to 60% of itself, and typically moves a centre by 0.1 eV, or by 0.3 for an early metal's d and 0.7 for a metal's p."}, "notes": ["Our DFT code projects the states on free atoms' orbitals, made orthogonal by Löwdin's method, and our own script averages over energy, so counts and shares are approximate.", "A shell's centre is the mean energy of the middle 80% of its filled states, over all its element's atoms, and its marks are the means around their 10% and 90% points. Its count includes its share of the bonds, so a formally empty shell has one too.", "What a shell has below the lowest energy that is counted, as in the 2s bands of N, O and F, is left out, so its count can be short.", "Energies are from the valence-band top, and states are counted down to −12 eV. A shell may have gaps between its marks, so its centre is a mean and needn't be a level. Weight in a distant band can pull a mark far out, and the centre too.", "The shares of the highest filled and the lowest empty state are means over any states that are degenerate with them. Those within 0.3 eV can differ, since a flatter band nearby can outweigh that state.", "The rest of the states lies in shells that aren't named, such as most elements' outer s, or in no orbital, as between the atoms. Most metals' empty p shells aren't projected on, so their neighbours' counts and shares take in part of that weight.", "These states are calculated without spin–orbit coupling, which would split Se 4p."], "caution": "The crystal's structure or ground state is in some doubt; see the notes after the results.", "values": {"filled_shells": {"Zr 4d": {"electrons_per_atom": 2.1, "centre_eV": -3.74, "lower_mark_eV": -5.1, "upper_mark_eV": -1.7}, "N 2p": {"electrons_per_atom": 4.1, "centre_eV": -3.37, "lower_mark_eV": -5.0, "upper_mark_eV": -1.4}, "Se 4p": {"electrons_per_atom": 4.7, "centre_eV": -2.7, "lower_mark_eV": -4.9, "upper_mark_eV": -1.0}}, "shares_within_0.3_eV_of_the_valence_band_top_percent": {"Se 4p": 58, "N 2p": 34, "Zr 4d": 6, "the rest": 2}, "shares_within_0.3_eV_of_the_conduction_band_bottom_percent": {"Zr 4d": 90, "N 2p": 5, "the rest": 5}, "shares_of_the_highest_filled_state_percent": {"N 2p": 69, "Se 4p": 26, "Zr 4d": 2, "the rest": 3}, "shares_of_the_lowest_empty_state_percent": {"Zr 4d": 92, "N 2p": 4, "the rest": 5}}, "structure": {"cell": {"a": 3.649, "c": 6.657}, "sites": [["Zr", "2d", "1/3", "2/3", 0.3045], ["N", "2d", "1/3", "2/3", 0.6306], ["Se", "1a", 0, 0, 0]], "relaxed_in": "r²SCAN", "starting_structure": "a calculated one from the Materials Project"}, "ground_state": {"method": "r²SCAN", "program": "our DFT code", "energy_above_hull_meV_per_atom": 13, "magnetic_order": "none"}, "notes_on_the_results": {"notes": ["The remaining notes are on the crystal's structure and ground state.", "The crystal lies 13 meV per atom above another structure of this formula, one from the Materials Project in space group P6_3/mmc.", "At its size, the gap in r²SCAN is typically 20 to 40% too narrow, by our tests, and can be under half the real one."]}, "run_times": {"this_property": ["Our DFT code, r²SCAN single point with density of states (5 atoms, 405 k-points, 2,916-point k-mesh for the density of states): 19 s on 4 vCPUs (AMD EPYC)."]}}